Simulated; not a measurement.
{"formula": "Sr2NdCu2NbO8", "space_group": "I4/mcm", "property": "altermagnetism and spin splitting", "method": {"name": "r²SCAN+U (U = 3 eV on Cu)", "program": "our DFT code", "known_error": "Its classing of a given order agreed with a second analysis for all 137 antiferromagnets in our tests, and r²SCAN overstated the largest splitting by 40% in the one metal that we set against photoemission (Yang et al., arXiv:2405.12575)."}, "notes": ["These values belong to the calculated collinear order, which may well not be the real one, and another order would have others.", "The class leaves out the moments of the 4f electrons that are held in the core, and so holds only while those have no order of their own.", "The remaining notes are on the crystal's structure and ground state.", "Nd is calculated as trivalent, with its 4f electrons held in the core, so their moment and levels are left out. Its PAW file is pslibrary's, regenerated with an added f projector that was set by agreement with VASP.", "In our tests on ten oxides and oxychlorides of divalent Cu, the gap in r²SCAN with a U missed measured ones by 0.4 eV on average, and was from 1.0 too narrow to 0.4 too wide.", "r²SCAN+U can choose the wrong magnetic order, or give one to a crystal that really has none."], "values": {"is_altermagnet_without_4f_moments": true, "largest_spin_moment_within_a_sphere_without_4f_moments_μB": 0.6, "wave_type": "g", "mean_splitting_in_the_top_1_eV_of_filled_states_eV": 0.002, "mean_splitting_in_the_bottom_1_eV_of_empty_states_eV": 0.0, "largest_splitting_in_those_filled_states_eV": 0.018, "is_clearly_below_other_sorts_of_order": false, "best_other_order_less_best_altermagnet_meV_per_magnetic_atom": 0.0}, "structure": {"cell": {"a": 5.496, "c": 23.461}, "sites": [["Sr", "8g", 0, 0.5, 0.099], ["Nd", "4b", 0, 0.5, 0.25], ["Cu", "8f", 0, 0, 0.1769], ["Nb", "4c", 0, 0, 0], ["O", "8f", 0, 0, 0.0829], ["O", "8h", 0.1858, 0.6858, 0], ["O", "16l", 0.2483, 0.7483, 0.3157]], "relaxed_in": "r²SCAN+U (U = 3 eV on Cu)", "starting_structure": "a calculated one from the Open Quantum Materials Database"}, "ground_state": {"method": "r²SCAN+U", "program": "our DFT code", "energy_above_hull_meV_per_atom": 0, "magnetic_order_without_4f_moments": "antiferromagnetic"}, "notes_on_the_results": {"notes": ["In the calculated order, spins are opposed in all of the Cu–Cu pairs at 3.43 Å and in all at 3.89 Å. The real crystal's pattern can be another.", "It is an altermagnet, of g-wave type. No translation or inversion takes one spin's atoms to the other's, but a twofold rotation does. So the two spins' bands are split, with a sign that changes across four surfaces through Γ. Of the orders that were searched, the best that isn't an altermagnet lies 3.9 meV per Cu higher. That compares the best order of each sort on the structure and k-points of the search's rougher runs, and so leaves out what each gains by relaxing. An order that alternates from cell to cell is no altermagnet. For each of the 3 distinct ways to double the cell, the one that is most like this order was also run, with no atom moved from this order's own relaxed structure. The lowest of those, which alternates across the (001) planes, lies within 0.5 meV per Cu of it, which is too close to rank. The energy that is given for the best other order counts the lowest of the doubled cells too.", "The splittings leave out spin–orbit coupling, and are between each band and the same band of the other spin at its k-point. A mean splitting is over a mesh of 251 k-points that is skewed to keep off the planes where symmetry allows no splitting. The largest splitting found in the top 1 eV of the filled states is 0.018 eV, between −0.93 and −0.91 eV from the valence top, at a point near k = (0.35, 0.26, 0.08). Bands are paired in order of energy, which understates a splitting where they cross. Here k is in the reciprocal axes of the conventional cell."]}, "run_times": {"this_property": ["Our DFT code, r²SCAN+U single point with band energies (28 atoms, 100 k-points, bands at 125 k-points, spin-polarised): 54 s on 16 vCPUs (AMD EPYC).", "Our DFT code, r²SCAN+U single point, 4 runs (spin-polarised): from 11 s (28 atoms, 72 k-points) to 65 s (56 atoms, 36 k-points) on 16 vCPUs (AMD EPYC), summing to 2.5 min.", "Together these used 55 vCPU-minutes."]}}